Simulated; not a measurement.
{"formula": "Sc3ZrO", "space_group": "Cm", "property": "surface energy and work function", "of": {"face": "(1 1 0)", "terminations": ["half a plane of Sc, with ScZr at 1.42 Å beneath it as cut", "half a plane of Sc, with O at 0.61 Å beneath it as cut"]}, "method": {"name": "r²SCAN on a slab", "program": "dft", "known_error": "In our r²SCAN tests on four faces of Fe and Ni, work functions were 0.25 to 1.0 eV too low, and Fe's mean surface energy matched measurement; other magnets' are untested."}, "notes": ["The slab was started in the crystal's magnetic order, and no other was tried at the face.", "The surface stress is rough: in our test on one face of a metal, it went from 0.8 to 1.9 N/m with the mesh and the thickness.", "The moments are sizes, for each element's outermost atoms, however deep those lie. Each is within a sphere whose radius is about 0.4 of its atom's shortest bond, so a change in that bond at the face changes the value by that alone.", "The cut leaves half of one plane on each side, and a face that ends in a whole plane can have very different values.", "The slab's two sides differ, so its energy and stress are their means, and any pair of numbers is in the order of the terminations.", "The slab is bare and stoichiometric. A learned potential (PET-OMat) chose its cut and starting positions, from which r²SCAN relaxed it, with its middle held. A reconstruction may have been missed, and no other thickness was tried.", "The remaining notes are on the crystal's structure and ground state.", "r²SCAN can give a metal moments that are too large, or that the real one lacks, and can choose the wrong order."], "structure": {"cell": {"a": 10.369, "b": 6.43, "c": 5.758, "beta": 90.08}, "sites": [["Sc", "2a", 0, 0, 0], ["Sc", "2a", 0.2385, 0, 0.6424], ["Sc", "4b", 0.0004, 0.2483, 0.4583], ["Sc", "4b", 0.2515, 0.2514, 0.1649], ["Zr", "2a", 0.5039, 0, 0.9431], ["Zr", "2a", 0.7605, 0, 0.6494], ["O", "2a", 0.1305, 0, 0.3104], ["O", "2a", 0.8724, 0, 0.3078]], "relaxed_in": "r²SCAN", "starting_structure": "a calculated one from the Alexandria database", "slab": {"atoms": 40, "thickness_A": 10.9, "surface_cell": {"a": 6.11, "b": 11.52, "gamma": 90.0}}}, "values": {"mean_surface_energy_J_per_m2": 1.49, "work_function_eV": [3.34, 3.11], "mean_tensile_surface_stress_averaged_over_directions_N_per_m": 0.7, "outer_atoms_move_out_from_slab_middle_A": [{"Sc": -0.22}, {"Sc": -0.13}], "moment_within_spheres_of_topmost_atoms_μB": [{"Zr": 0.46}, {"Zr": {"least": 0.12, "greatest": 0.45}}], "their_moment_within_spheres_in_the_crystal_μB": [{"Zr": 0.52}, {"Zr": 0.17}]}, "ground_state": {"method": "r²SCAN", "program": "dft", "energy_above_hull_meV_per_atom": 34, "magnetic_order": "antiferromagnetic"}, "notes_on_the_results": {"notes": ["The cut breaks 24.2 Sc–Sc (3.08 to 3.51 Å), 15.6 Sc–Zr (3.15 to 3.37 Å) and 7.1 Sc–O (2.21 to 2.25 Å) bonds per nm², for the two new faces together.", "Another cut of this face gives 1.54 J/m², as the mean of its two sides."]}, "run_times": {"this_property": ["The learned potential PET-OMat, first guess at the structure, which DFT may not use (20 atoms): 9 s on 4 vCPUs (AMD EPYC).", "The learned potential PET-OMat, screening and relaxations of candidate slabs, 4 runs: from 61 s (at most 96 atoms, 1 face) to 3.0 min (at most 96 atoms, 12 faces) on 16 vCPUs, summing to 6.5 min.", "r²SCAN relaxation in a fixed cell, 5 runs (spin-polarised, cell with vacuum): from 2.7 min (40 atoms, 24 k-points, 5 steps) to 31 min (80 atoms, 12 k-points, 8 steps) on 16 vCPUs, summing to 56 min.", "r²SCAN single point, 8 runs (spin-polarised): from 3.6 min (20 atoms, 90 k-points, cell with vacuum) to 18 min (40 atoms, 45 k-points, cell with vacuum) on 16 vCPUs, summing to 75 min.", "r²SCAN single point (80 atoms, 25 k-points, spin-polarised, cell with vacuum): 16 min on 32 vCPUs (AMD EPYC).", "r²SCAN single point (40 atoms, 270 k-points, spin-polarised): 17 s on one H100 GPU.", "Together these used 45 vCPU-hours and 17 s of an H100.", "These runs were for 5 cuts of its faces together."]}}